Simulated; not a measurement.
{"formula": "Ba2Ru7O18", "space_group": "P-1", "property": "altermagnetism and spin splitting", "method": {"name": "r²SCAN", "program": "dft", "known_error": "Its classing of a given order agreed with a second analysis for all 137 antiferromagnets in our tests, so it is as sure as the calculated order and structure."}, "notes": ["These values belong to the calculated collinear order, which may well not be the real one, and another order would have others.", "The remaining notes are on the crystal's structure and ground state.", "A non-collinear magnetic order, of which none was calculated, may be lower.", "r²SCAN can choose the wrong magnetic order, or give one to a crystal that really has none."], "caution": "The crystal's structure or ground state is in some doubt; see the notes after the results.", "structure": {"cell": {"a": 6.775, "b": 7.16, "c": 7.507, "alpha": 93.48, "beta": 94.39, "gamma": 115.28}, "sites": [["Ba", "2i", 0.3193, 0.691, 0.1255], ["Ru", "1a", 0, 0, 0], ["Ru", "2i", 0.176, 0.3841, 0.6998], ["Ru", "2i", 0.1973, 0.8772, 0.6823], ["Ru", "2i", 0.3917, 0.2775, 0.3822], ["O", "2i", 0.0849, 0.2675, 0.9146], ["O", "2i", 0.0868, 0.7688, 0.4459], ["O", "2i", 0.1, 0.1297, 0.2529], ["O", "2i", 0.0999, 0.6011, 0.7702], ["O", "2i", 0.2727, 0.9943, 0.9276], ["O", "2i", 0.2902, 0.1738, 0.612], ["O", "2i", 0.3169, 0.512, 0.4854], ["O", "2i", 0.4801, 0.5605, 0.81], ["O", "2i", 0.4927, 0.9129, 0.6673]], "relaxed_in": "r²SCAN", "starting_structure": "a calculated one from the Materials Project"}, "values": {"is_altermagnet": false, "largest_spin_moment_within_a_sphere_μB": 1.2}, "ground_state": {"method": "r²SCAN", "program": "dft", "energy_above_hull_meV_per_atom": 0, "magnetic_order": "antiferromagnetic"}, "notes_on_the_results": {"notes": ["In the calculated order, spins are opposed in all of the Ru2–Ru4 pairs at 3.04 Å and in all of the Ru1–Ru3 pairs at 3.08 Å. An element's sites are numbered as they come in the structure. The real crystal's pattern can be another.", "It isn't an altermagnet, since a translation takes one spin's atoms to the other's, which makes the two spins' bands the same at every k-point. None of the orders that were searched is one.", "The remaining notes are on the crystal's structure and ground state.", "Against the structure on which the magnetic orders were first compared, the lowest one's relaxation shifts atoms by up to 0.07 Å.", "Without a U, the gap in r²SCAN of a compound with moments on an open d shell can be several times too narrow.", "The ground state leaves out spin–orbit coupling, which is strong on Ru, and can change or remove the moments, and with them the order and any gap."]}}